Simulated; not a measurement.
{"formula": "Ba2Y3Si2O8F5", "space_group": "Pba2", "property": "relaxed structure and formation energy", "method": {"name": "r²SCAN", "program": "dft", "known_error": "On oxides and halides in our tests, it missed measured formation enthalpies by 0.07 eV per atom and volumes by 1% on average. Its competing phases and elements may have used any of our builds. Put on one zero, their energies agreed within 0.13 meV per atom in nine of ten, but about one magnetic run in fifty ended in another state."}, "notes": ["A learned potential took the relaxation's first steps, and DFT finished it. No distortion of lower symmetry was looked for, except any that an order of spins or orbitals brings, so the crystal may be unstable against one.", "The hull is built from a list of measured and predicted phases of these elements, in the same method. Most of those were relaxed by a learned potential and then loosely by DFT, which in a few left the potential's cell as it was.", "In our tests the cohesive energies of 22 transition metals missed by 0.4 eV per atom on average, and a compound carries its elements' errors in proportion.", "A label such as Y1 counts that element's sites, in the structure's order.", "Our list of phases has no other structure of this formula, so none was compared.", "The gap in r²SCAN is typically 20 to 30% too narrow, by our tests."], "values": {"formation_energy_eV_per_atom": -3.823, "energy_above_hull_meV_per_atom": 3, "cohesive_energy_eV_per_atom": 6.47, "band_gap_eV": 5.63, "gap_is_direct": true, "least_direct_gap_eV": 5.63, "density_g_per_cm3": 4.77, "volume_Å3_per_atom": 14.3, "magnetic_order": "none", "dimensions_of_bonding": 3, "is_polar": true, "nearest_neighbours_Å": {"Si–O": 1.62, "Y–F": 2.21, "Y–O": 2.22, "Ba–F": 2.57}, "neighbours": {"Ba": "3 F (1 at 2.57, 1 at 2.95 and 1 at 2.99 Å) and 6 O at 2.67 to 3.04 Å [1 more F at 3.50 Å]", "Y1": "6 O (2 at 2.32, 2 at 2.37 and 2 at 2.39 Å) and 2 F at 2.39 Å", "Y2": "4 F (1 at 2.21, 1 at 2.29 and 2 at 2.32 Å) and 3 O (1 at 2.22, 1 at 2.24 and 1 at 2.32 Å)", "Si": "4 O (2 at 1.62, 1 at 1.64 and 1 at 1.65 Å) [SiO₄ tetrahedron, angles 101 to 115°]", "O1 and O3": "1 Si at 1.62 Å, 1 Y at 2.22 to 2.32 Å and 2 Ba at 2.84 to 3.04 Å", "O2 and O4": "1 Si at 1.64 to 1.65 Å, 2 Y at 2.24 to 2.39 Å and 1 Ba at 2.67 to 2.71 Å", "F1": "2 Y at 2.29 Å (100° apart) and 2 Ba at 2.99 Å", "F2": "2 Y at 2.32 Å (98° apart) and 1 Ba at 2.57 Å", "F3": "2 Y at 2.21 and 2.39 Å (127° apart) and 1 Ba at 2.95 Å"}, "shortest_distances_of_other_pairs_Å": {"Y–Si": 3.05, "Ba–Si": 3.41, "Y–Y": 3.52, "Ba–Y": 3.93}, "lowest_mixture_of_other_formulas": [{"formula": "BaY2Si2O7F2", "space_group": "P-1", "share_of_atoms": 0.467, "formation_energy_eV_per_atom": -3.664, "structure_is_from": "the Materials Project"}, {"formula": "Y2SiO5", "space_group": "C2/c", "share_of_atoms": 0.267, "formation_energy_eV_per_atom": -3.656, "structure_is_from": "the Materials Project"}, {"formula": "BaF2", "space_group": "Fm-3m", "share_of_atoms": 0.133, "formation_energy_eV_per_atom": -4.183, "structure_is_from": "the Materials Project"}, {"formula": "Ba4Y3F17", "space_group": "P1", "share_of_atoms": 0.133, "formation_energy_eV_per_atom": -4.376, "structure_is_from": "the Materials Project"}], "energy_above_that_mixture_meV_per_atom": 3}, "measured": ["Measured at an unlisted temperature: a = 8.886 Å, b = 12.764 Å and c = 5.084 Å (McMillen et al., Journal of Solid State Chemistry, 2012; COD 1562916). The relaxed volume is 0.8% smaller. In the measured cell, the relaxed fractional coordinates put every atom within 0.12 Å of its measured place.", "Measured: volume 14.42 Å³/atom (293 K, diffraction)."], "structure": {"cell": {"a": 8.874, "b": 12.647, "c": 5.095}, "sites": [["Ba", "4c", 0.1414, 0.2945, 0], ["Y", "2a", 0, 0, 0.0042], ["Y", "4c", 0.1781, 0.5609, 0.444], ["Si", "4c", 0.0766, 0.8429, 0.4386], ["O", "4c", 0.0825, 0.8581, 0.7536], ["O", "4c", 0.0885, 0.1264, 0.3176], ["O", "4c", 0.1222, 0.7259, 0.3339], ["O", "4c", 0.1873, 0.9259, 0.2804], ["F", "2b", 0, 0.5, 0.1551], ["F", "4c", 0.0622, 0.4102, 0.6093], ["F", "4c", 0.2273, 0.0779, 0.8436]], "relaxed_in": "r²SCAN", "before_relaxation": {"source": "a measured one from the Crystallography Open Database", "space_group": "Pba2", "cell": {"a": 8.886, "b": 12.764, "c": 5.084}, "sites": [["Ba", "4c", 0.1503, 0.2885, 0], ["Y", "2a", 0, 0, 0.009], ["Y", "4c", 0.1778, 0.5611, 0.4403], ["Si", "4c", 0.0742, 0.8429, 0.4458], ["O", "4c", 0.078, 0.8581, 0.7607], ["O", "4c", 0.09, 0.1271, 0.3235], ["O", "4c", 0.1191, 0.7266, 0.3458], ["O", "4c", 0.1858, 0.925, 0.2891], ["F", "2b", 0, 0.5, 0.1449], ["F", "4c", 0.0616, 0.4124, 0.6271], ["F", "4c", 0.2319, 0.074, 0.8508]]}}, "notes_on_the_results": {"notes": ["Through its 6 O and 3 F, Ba shares a face with 1 Y, edges with 2 Ba, 4 Y and 2 Si, and corners with 1 Ba, 3 Y and 2 Si. Through its 6 O and 2 F, Y1 shares faces with 2 Ba, edges with 2 Ba, 2 Y and 2 Si, and corners with 2 Y and 2 Si. Through its 3 O and 4 F, Y2 shares a face with 1 Y, edges with 3 Ba and 1 Y, and corners with 3 Ba, 1 Y and 3 Si. Through its 4 O, Si shares edges with 2 Ba and 1 Y, and corners with 2 Ba and 4 Y.", "The formation energy is relative to bcc Ba, hcp Y (ferromagnetic in r²SCAN, unlike the real metal; the moments lower that metal by about 40 meV per Y atom), diamond Si, O₂ molecules and F₂ molecules.", "The relaxed crystal is itself among the listed phases, one from the Materials Project, and the Materials Project or the COD lists a sample in its space group.", "No moments survive from a start with parallel spins.", "The band gap is direct, at Γ. The valence bands are as high at the zone-boundary point k = (0, 0, 0.5), to within 0.01 eV. Here k is in the reciprocal axes of the conventional cell."]}, "run_times": {"relaxation_and_ground_state": ["The learned potential PET-MAD, first guess at the structure, which DFT may not use (40 atoms): 14 s on 4 vCPUs (AMD EPYC).", "r²SCAN single point, 2 runs (40 atoms): 28 s (72 k-points) and 31 s (24 k-points, spin-polarised) on 16 vCPUs (AMD EPYC).", "r²SCAN relaxation (40 atoms, 24 k-points, 5 steps): 31 s on 16 vCPUs (AMD EPYC).", "r²SCAN single point with band energies, 2 runs (40 atoms, 24 k-points): 20 s (bands at 14 k-points) and 73 s (bands at 42 k-points) on 16 vCPUs (AMD EPYC).", "Together these used 50 vCPU-minutes."]}}